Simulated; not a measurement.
{"formula": "Y6HfS8", "space_group": "Fm-3m", "property": "relaxed structure and formation energy", "method": {"name": "r²SCAN", "program": "dft", "known_error": "On compounds other than oxides and halides in our tests, it missed measured formation enthalpies by 0.06 eV per atom and volumes by 1.6% on average. Its competing phases and elements may have used any of our builds. Put on one zero, their energies agreed within 0.13 meV per atom in nine of ten, but about one magnetic run in fifty ended in another state."}, "notes": ["A learned potential took the relaxation's first steps, and DFT finished it. No distortion of lower symmetry was looked for, except any that an order of spins or orbitals brings, so the crystal may be unstable against one.", "The values with spin–orbit coupling rest on a further run, with no atom moved. All the others leave it out.", "The hull is built from a list of measured and predicted phases of these elements, in the same method. Most of those were relaxed by a learned potential and then loosely by DFT, which in a few left the potential's cell as it was.", "In our tests the cohesive energies of 22 transition metals missed by 0.4 eV per atom on average, and a compound carries its elements' errors in proportion.", "The states at the Fermi level are averaged over about 0.1 eV.", "A label such as S1 counts that element's sites, in the structure's order.", "The formation energy is relative to hcp Y (ferromagnetic in r²SCAN, unlike the real metal; the moments lower that metal by about 40 meV per Y atom), hcp Hf and orthorhombic S₈.", "Our list of phases has no other structure of this formula, so none was compared."], "values": {"formation_energy_eV_per_atom": -2.217, "energy_above_hull_meV_per_atom": 50, "cohesive_energy_eV_per_atom": 5.86, "band_gap_eV": 0.0, "states_at_fermi_level_per_eV_per_atom": 0.43, "unenhanced_sommerfeld_coefficient_mJ_per_K2_per_mol_of_atoms": 1.01, "density_g_per_cm3": 4.9, "volume_Å3_per_atom": 21.9, "magnetic_order": "none", "list_of_orders": [{"order": "spins opposed in half of the Hf–Hf pairs at 7.74 Å (0.2 μB on Hf)", "energy_meV_per_magnetic_atom": -8.7}, {"order": "spins opposed in 2/3 of the Hf–Hf pairs at 7.74 Å (0.2 μB on Hf)", "energy_meV_per_magnetic_atom": -7.4}, {"order": "no moments", "energy_meV_per_magnetic_atom": 0}], "formation_energy_with_spin_orbit_eV_per_atom": -2.216, "band_gap_with_spin_orbit_eV": 0.0, "states_at_fermi_level_with_spin_orbit_per_eV_per_atom": 0.43, "dimensions_of_bonding": 3, "is_polar": false, "nearest_neighbours_Å": {"Hf–S": 2.65, "Y–S": 2.74}, "neighbours": {"Y": "6 S at 2.74 Å [YS₆ octahedron, angles 86 to 94°]", "Hf": "6 S at 2.65 Å [HfS₆ octahedron]", "S1": "6 Y at 2.74 Å", "S2": "1 Hf at 2.65 Å and 4 Y at 2.74 Å"}, "shortest_distances_of_other_pairs_Å": {"Y–Y": 3.87, "Y–Hf": 3.87}, "lowest_mixture_of_other_formulas": [{"formula": "Y5S6", "space_group": "C2/m", "share_of_atoms": 0.88, "formation_energy_eV_per_atom": -2.368, "structure_is_from": "Alexandria"}, {"formula": "HfS", "space_group": "P-6m2", "share_of_atoms": 0.08, "formation_energy_eV_per_atom": -1.689, "structure_is_from": "the Materials Project"}, {"formula": "Hf2S", "space_group": "P6_3/mmc", "share_of_atoms": 0.04, "formation_energy_eV_per_atom": -1.17, "structure_is_from": "the Materials Project"}], "energy_above_that_mixture_meV_per_atom": 50}, "structure": {"cell": {"a": 10.953}, "sites": [["Y", "24d", 0, 0.25, 0.25], ["Hf", "4a", 0, 0, 0], ["S", "8c", 0.25, 0.25, 0.25], ["S", "24e", 0.2416, 0, 0]], "relaxed_in": "r²SCAN", "before_relaxation": {"source": "a calculated one from the Alexandria database", "space_group": "Fm-3m", "cell": {"a": 10.984}, "sites": [["Y", "24d", 0, 0.25, 0.25], ["Hf", "4a", 0, 0, 0], ["S", "8c", 0.25, 0.25, 0.25], ["S", "24e", 0.2419, 0, 0]]}}, "notes_on_the_results": {"notes": ["Through its 6 S, Y shares edges with 8 Y and 2 Hf, and corners with 6 Y (Y–S–Y 176 to 180°). Through its 6 S, Hf shares edges with 12 Y.", "This is the lowest state found from five collinear starts. The list's distances and energies, per Hf, are from rougher runs with fewer k-points, on the structure relaxed from parallel spins. With the two compared states relaxed and with the full k-points, the lowest of them loses its moments."]}, "run_times": {"relaxation_and_ground_state": ["The learned potential PET-MAD, first guess at the structure, which DFT may not use (15 atoms): 9 s on 4 vCPUs (AMD EPYC).", "r²SCAN single point, 8 runs (15 atoms): from 7 s (5×5×5 k-mesh, light settings) to 17 s (8×8×8 k-mesh) on 4 vCPUs (AMD EPYC), summing to 92 s.", "r²SCAN single point, 4 runs (30 atoms, spin-polarised): from 15 s (64 k-points, light settings) to 67 s (256 k-points) on 16 vCPUs (AMD EPYC), summing to 2.7 min.", "r²SCAN relaxation (15 atoms, 5×5×5 k-mesh, 4 steps): 8 s on 16 vCPUs (AMD EPYC).", "r²SCAN single point with band energies (15 atoms, 5×5×5 k-mesh, bands at 47 k-points): 8 s on 16 vCPUs (AMD EPYC).", "r²SCAN single point with density of states (15 atoms, 4×4×4 k-mesh, 8×8×8 k-mesh for the density of states): 16 s on 4 vCPUs (AMD EPYC).", "r²SCAN+SOC single point with density of states (15 atoms, 4×4×4 k-mesh, 8×8×8 k-mesh for the density of states): 17 s on 16 vCPUs (AMD EPYC).", "Together these used 60 vCPU-minutes."]}}